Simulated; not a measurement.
{"formula": "LaGaO3", "space_group": "R-3c", "property": "effective masses", "method": {"name": "r²SCAN without spin–orbit coupling or phonons, as the bare bands' conductivity masses, averaged over each edge's carriers at 300 K", "program": "The DFT code and BoltzTraP2 26.3.1", "known_error": "In our tests against HSE06 with spin–orbit coupling, r²SCAN's mean masses were 8% off for the electrons of 12 semiconductors and 13% off for the holes of nine, which were mostly too light."}, "notes": ["A carrier's mass is the harmonic mean over directions.", "The distance to the next band is the least at one k-point, among the states within 0.1 eV of the edge.", "Coordinates of k are in the reciprocal axes of the conventional cell.", "The remaining notes are on the crystal's structure and ground state.", "The gap in r²SCAN is typically 20 to 30% too narrow, by our tests."], "structure": {"cell": {"a": 5.531, "c": 13.351}, "sites": [["La", "6a", 0, 0, 0.25], ["Ga", "6b", 0, 0, 0], ["O", "18e", 0.4389, 0, 0.25]], "relaxed_in": "r²SCAN", "starting_structure": "a calculated one from the Materials Project"}, "values": {"electron_mass_mₑ": 0.49, "electron_masses_by_direction_mₑ": {"in the ab plane": 0.57, "along c": 0.38}, "electron_density_of_states_mass_mₑ": 0.49, "effective_density_of_conduction_states_at_300_K_per_cm3": 8.7e+18, "conduction_bottom_at": "Γ", "distance_to_the_next_conduction_band_eV": 0.4, "hole_mass_mₑ": 1.5, "hole_masses_by_direction_mₑ": {"in the ab plane": 2.2, "along c": 0.94}, "hole_density_of_states_mass_mₑ": 7.7, "effective_density_of_valence_states_at_300_K_per_cm3": 5.4e+20, "valence_top_at": "near k = (0.33, 0.33, 0)", "distance_to_the_next_valence_band_eV": 0.16}, "ground_state": {"method": "r²SCAN", "program": "dft", "energy_above_hull_meV_per_atom": 0, "magnetic_order": "none"}, "run_times": {"this_property": ["r²SCAN single point with band energies, 2 runs (10 atoms, 80 k-points): 2 s (bands at 1 k-point) and 3 s (bands at 49 k-points) on 4 vCPUs (AMD EPYC).", "r²SCAN single point with band energies, 5 runs (10 atoms, 80 k-points): from 4 s (bands at 268 k-points) to 10 s (bands at 287 k-points) on 16 vCPUs, summing to 26 s.", "BoltzTraP2, band interpolation and Boltzmann transport (10 atoms, 8 bands, 768 irreducible k-points): 46 s on 4 vCPUs (AMD EPYC).", "Together these used 10 vCPU-minutes."]}}